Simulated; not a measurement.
{"formula": "Al2Ge2O7", "space_group": "P2_1/c", "property": "point defect", "of": {"defect": "Ge vacancy"}, "method": {"name": "r²SCAN supercell at one k-point, searched from several starting structures in PBEsol, corrected for its size, and set against HSE06's band edges", "program": "VASP 6.6.1, with our DFT code for the band edges and the permittivity, and pydefect 0.10.1 for the correction"}, "notes": ["Charges from +2 to −4 were calculated, in a supercell of 88 atoms whose images lie 10.1 Å apart. There, at one mean-value k-point, away from Γ, VASP relaxed 58 defect structures with PBEsol, and then, with r²SCAN, the best at each charge that the defect held. A relaxation stops, often at its first step in the second functional, once it is predicted to gain under 4 meV more in the first or 8 meV in the second, and that gain is counted. One that runs out of steps may have up to 50 meV left. The size correction (after Kumagai and Oba) uses a static permittivity of 7.0 to 12.4 by axis.", "Only the nearest neighbours are listed, so longer bonds may be left out.", "The remaining notes are on the crystal's structure and ground state.", "The gap in r²SCAN is typically 20 to 30% too narrow, by our tests."], "caution": "Some of these results are doubtful; see the notes after them.", "structure": {"cell": {"a": 4.972, "b": 9.604, "c": 5.405, "beta": 104.47}, "sites": [["Al", "4e", 0.335, 0.1912, 0.6622], ["Ge", "4e", 0.1613, 0.6017, 0.3199], ["O", "2a", 0, 0, 0], ["O", "4e", 0.1016, 0.2194, 0.3303], ["O", "4e", 0.3067, 0.0092, 0.6436], ["O", "4e", 0.4306, 0.7113, 0.4969]], "relaxed_in": "r²SCAN", "starting_structure": "a calculated one from the Alexandria database"}, "values": {"stable_charges": null, "transition_levels": null, "formation_energy_with_fermi_level_at_valence_band_top_eV": null, "formation_energy_with_fermi_level_in_mid_gap_eV": null}, "ground_state": {"method": "r²SCAN", "program": "our DFT code", "energy_above_hull_meV_per_atom": 73, "magnetic_order": "none"}, "notes_on_the_results": {"notes": ["The band edges are HSE06's, by our DFT code, 5.5 eV apart. Aligned by the mean electrostatic potential, HSE06's valence-band top lies 0.86 eV below r²SCAN's, and its conduction-band bottom 0.30 eV above r²SCAN's, whose gap is 4.30 eV with the supercell's settings. Unless it is said below, a deep level stays put while those edges move, so its depth changes by that edge's shift.", "The defect's levels aren't settled, since at a charge of +2 the whole cell rearranged. Started from the same rearrangement, the perfect supercell gains nothing that matters in PBEsol, so the rearrangement is the defect's own, and reaches too far for this cell.", "The study goes on without counting those runs of the defect, so none of the numbers below is settled. Started from the distortion around one of the defect's states, the perfect supercell falls by 0.21 eV in PBEsol, and each state's energy may hold a gain of that kind. As the Fermi level rises through the gap, the defect's charge goes from +2 to +1, then 0, then −1, then −2, then −3, then −4. (+2/+1) lies 0.99 eV above the valence-band top and 4.46 eV below the conduction-band bottom. (+1/0) lies 1.65 eV above the valence-band top and 3.81 eV below the conduction-band bottom. (0/−1) lies 2.35 eV above the valence-band top and 3.10 eV below the conduction-band bottom. (−1/−2) lies 2.56 eV above the valence-band top and 2.89 eV below the conduction-band bottom. (−2/−3) lies 3.32 eV above the valence-band top and 2.14 eV below the conduction-band bottom. (−3/−4) lies 4.25 eV above the valence-band top and 1.21 eV below the conduction-band bottom.", "At a charge of −4, one O atom nearby moves 1.1 Å away from the site, and then has 1 Al at 1.77 Å and 1 Ge at 1.83 Å, while 8 other O atoms move 0.5 to 1.1 Å. At a charge of −3, with one unpaired electron and 76% of the atoms' spin on one O, one O atom nearby moves 1.3 Å, and then has 1 Al at 1.90 Å and 1 Ge at 2.03 Å, while 3 other O atoms move 0.7 to 1.1 Å. At a charge of −2, one O atom nearby moves 1.1 Å, and then has 1 O at 1.48 Å, while 3 other O atoms move 0.6 to 1.0 Å. At a charge of −1, with one unpaired electron and 93% of the atoms' spin on two O, one O atom nearby moves 1.0 Å, and then has 1 O at 1.33 Å, while 5 other O atoms move 0.5 to 0.7 Å. At a charge of 0, one O atom nearby moves 2.2 Å, into the empty site, and then has 2 O at 1.43 to 1.48 Å.", "Formation energy, not settled: 5.60 eV with the Fermi level in mid-gap (3.50 eV at the valence-band top and −3.20 eV at the conduction-band bottom), under the conditions of growth that favour the defect most, with a chemical potential, counted from the element at 0 K, of −3.25 eV for Ge, in equilibrium with O₂ gas at 1000 K and 1 bar and solid GeO₂ from the Materials Project. Under the conditions that favour it least, it costs 3.25 eV more. Where the energy is below zero, the defect would form until it had moved the Fermi level. These energies put the crystal 73 meV per atom above its competing phases of other formulas, so it is taken as level with them, which narrows the chemical potentials' range or fixes them.", "At a charge of −1 the defect can capture an electron from the conduction-band bottom, which frees 2.89 eV. Its luminescence isn't settled, since its levels aren't, so these numbers are only for information. The atoms then move, by 4.3 amu^½ Å in mass-weighted distance, and give 1.62 eV to phonons, so the emission peaks at 1.27 eV. Of that relaxation, 0.40 eV is the correction for the cell's size, mostly for the ions' polarisation beyond it. The motion and its forces are only those within the cell. By the forces that set off that motion, the phonons' mean energy is 94 meV, and so the Huang–Rhys factor is 17. That makes the band 0.92 eV wide at half its height in the cold, and 0.94 eV at 300 K. The two states' parabolas cross 0.25 eV up, which is the classical barrier to capture without light. Any error in HSE06's gap passes into these energies.", "At a charge of +2, 0 and −2 at least one starting structure didn't settle, or rearranged the whole cell, and is left out. At a charge of −2 or above, the vacancy's holes can bond the anions around it in many ways. So further starting structures brought those anions together, or moved one towards the empty site. The most promising new structures, if any, were also relaxed in r²SCAN, and count where it finds them clearly lower. A still lower one isn't ruled out.", "These further numbers aren't settled. Another state at a charge of +2 isn't counted, since the whole cell rearranged. If it is counted, then by r²SCAN's own states, at +2, +1, 0, −1, −2, −3 and −4, (+2/0) lies 1.89 eV above the valence-band top.", "The remaining notes are on the crystal's structure and ground state.", "Another structure of this formula, a measured one (COD 1001676) in space group C2/c, lies 45 meV per atom below the crystal."], "on_the_method": {"known_error": "This sort of defect wasn't checked systematically, but donors' levels deeper than 0.1 eV were 0.4 eV from measured ones on average, and anion vacancies' 0.6 eV; formation energies were 0.5 eV off for Schottky and Frenkel pairs, nearly all in halides, and a like calculation of neutral oxygen vacancies was 0.8 eV off."}}, "run_times": {"this_property": ["Our DFT code, r²SCAN single point (22 atoms, 40 k-points): 11 s on 4 vCPUs (AMD EPYC).", "Our DFT code, HSE06 single point with band energies (22 atoms, 24 k-points, bands at 1 k-point): 53 s on 16 vCPUs (AMD EPYC).", "Our DFT code, r²SCAN single point with band energies (22 atoms, 90 k-points, bands at 4 k-points): 18 s on 4 vCPUs (AMD EPYC).", "Our DFT code, r²SCAN DFPT Γ-point phonons, permittivity and Born charges with their ground state (22 atoms, 40 k-points, further k-points of its own for the field's response): 59 s on 16 vCPUs (AMD EPYC).", "pydefect, finite-size charge corrections, 50 runs: 2 to 4 s each on 4 vCPUs, summing to 2.2 min.", "Its runs, timed or not, include those on the perfect crystal, and any on an element, but not those behind its hull of competing phases."]}}